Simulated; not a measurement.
{"formula": "Na2BaSi2O6", "space_group": "P2_1", "property": "band gap", "method": {"name": "HSE06, without phonons or spin–orbit coupling, but for the values that name the coupling", "program": "dft"}, "structure": {"cell": {"a": 5.708, "b": 4.77, "c": 11.366, "beta": 91.47}, "sites": [["Na", "2a", 0.1818, -0.0022, 0.4851], ["Na", "2a", 0.3006, 0.5, 0.3211], ["Ba", "2a", 0.2518, 1.0121, 0.0971], ["Si", "2a", 0.2206, 0.9488, 0.8042], ["Si", "2a", 0.3218, 0.4567, 0.652], ["O", "2a", 0.0128, 0.5282, 0.1276], ["O", "2a", 0.1739, 0.6247, 0.7549], ["O", "2a", 0.2248, 0.5182, 0.5214], ["O", "2a", 0.2532, 0.1224, 0.679], ["O", "2a", 0.4024, 0.002, 0.3221], ["O", "2a", 0.4572, 0.9756, 0.8826]], "relaxed_in": "r²SCAN", "starting_structure": "a measured one from the Crystallography Open Database"}, "values": {"band_gap_eV": 6.07, "gap_type": "direct", "valence_top_at": "Γ", "conduction_bottom_at": "Γ", "least_direct_gap_eV": 6.07, "band_gap_with_spin_orbit_eV": 6.07}, "ground_state": {"method": "r²SCAN", "program": "dft", "energy_above_hull_meV_per_atom": 8, "band_gap_eV": 5.03, "magnetic_order": "none"}, "notes_on_the_results": {"notes": ["Spin–orbit coupling doesn't change the gap in r²SCAN on this structure, and so is taken not to change HSE06's."], "on_the_method": {"known_error": "In our tests on 19 crystals other than halides to which it gave over 6 eV, HSE06 missed the measured gap, mostly an edge of absorption, by 0.65 eV on average, and was usually too narrow."}}, "run_times": {"this_property": ["HSE06 single point with band energies (22 atoms, 18 k-points, bands at 6 k-points): 18 s on 16 vCPUs (AMD EPYC).", "r²SCAN+SOC single point with band energies (22 atoms, 32 k-points, with a search for the band edges over many further k-points): 90 s on 16 vCPUs (AMD EPYC).", "Together these used 29 vCPU-minutes.", "Of these, the runs added for a study of the band edges with spin–orbit coupling (methods run: r²SCAN+SOC) used 24 vCPU-minutes.", "A calculation may also rest on runs that weren't added for it."]}}